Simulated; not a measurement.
{"material": "amorphous SiO₂/largely crystalline HfO₂ with an oxide layer of Ag", "family": "dipole layers between amorphous silica and largely crystalline hafnia", "design": {"dopant": "Ag", "codopant": null, "share": 50}, "added_cations_1e14_per_cm2": {"Ag": 7.26}, "method": "Learned potentials made this structure. NEP89 quenched the two films, and PET-MAD relaxed them, and then, with every mass set to 25 u, melted the middle of the stack at 5000 K, held it at 3200 K for 4.5 ps, cooled it to 1400 K in 9 ps and then to 100 K, and relaxed it. r²SCAN at 500 eV (PAW, Γ point, dipole correction) then relaxed it for up to 12 steps, towards 0.12 eV/Å. Atoms tagged 0 stayed where the potentials put them, and those tagged 2 moved as one body. The undoped stacks' and crystalline oxides' values were calculated beforehand in the DFT code, with the same PAW files. A threshold shift is the vacuum step of a blank, which is the same stack with a layer of HfO₂, less this stack's.", "check_against_measurements": "This method missed its check: for six elements, differences between mean shifts were 0.32 V off, where 0.25 was allowed and predicting no change gives 0.44. That supports a large change's direction, and not its size. The other quantities are unchecked. No measured shift was compared for Ag.", "limits": "There is no silicon channel, gate metal or fixed charge, and the layer was put at the interface by hand. The potentials have no explicit long-range electrostatics. PET-MAD's energies favour large dipoles more than r²SCAN's do, so it probably exaggerates differences between layers. The slab's free faces can set its gap. The melt's height is fixed by an assumed volume for each oxide, which the added thickness mostly repeats.", "note": "This is one small glass. Its step scatters from glass to glass by 0.6 to 1.2 V, depending on the layer, so only the mean of many is a prediction. A state's shares are as the DFT code divides it among the atoms, and another division would give other shares.", "zero_of_the_shifts": "The blank only adds HfO₂ to HfO₂, which should shift nothing, yet its vacuum step lies 0.26 ± 0.05 V from that of the stack with no layer, for an unknown cause. So the zero of these shifts is unsure by about that much, and those from the blank were mostly more negative than the measured ones.", "threshold_shift_of_all_cells_V": {"mean": -0.943, "standard_error": 0.082, "cells": 121, "mean_from_the_stack_with_no_layer": -0.669}, "r2SCAN": {"vacuum_step_hafnia_less_silica_eV": -0.233, "slab_gap_eV": 1.786, "highest_filled_state_shares": {"O": 0.47, "Si": 0.0, "Hf": 0.03, "Ag": 0.5}, "lowest_empty_state_shares": {"O": 0.38, "Si": 0.02, "Hf": 0.05, "Ag": 0.56}, "threshold_shift_V": -1.19, "largest_force_left_eV_per_angstrom": 0.113, "dopants": {"Ag": {"effective_coordination_number": 3.63, "oxygen_bond_angstrom": 2.346, "share_of_its_oxygens_on_Si": 0.32, "share_of_its_oxygens_on_Hf": 0.84}}, "Si_O_Si_bridges": 45, "oxygens_on_one_Si": 6, "O_O_bonds": 0}, "structure_from_the_learned_potentials": {"cell_angstrom": [10.5, 10.5, 29.0], "elements": "O O Si O O O O O O Si Si O Si Si Si O O O Si O O O Si O O O Si Si O O Si O O O Si O Si O O Si O O O O O Si O Si O Si Si O O Si Si Si O O O O O Si O O O O Si Si O O O O Hf Hf O Hf O O Hf O Hf O O Hf Hf O Hf O Hf O O O O O O Hf O O O O O Hf O Hf O O Hf Hf O O Hf O O O O O O O O O Hf O O O O Hf O O Hf Hf Hf O O Hf O Hf Hf O O O O O Hf O Ag O Ag O O Ag Ag Ag O Ag Ag Ag", "tags": "100001000111110101000100000111101001000111011101100111001001000100101010111212121111222121222211111122111121212122212122121122121111222222221122111111111111", "positions_angstrom": [[5.454, 4.505, 10.452], [2.27, 1.735, 8.652], [4.449, 5.534, 6.454], [8.019, 7.15, 5.462], [8.524, 3.012, 6.686], [10.323, 5.458, 10.668], [5.318, 6.712, 5.713], [0.569, 9.319, 8.902], [6.514, 10.289, 7.952], [2.547, 0.694, 9.856], [2.878, 7.31, 12.056], [5.811, 8.688, 9.986], [3.459, 1.669, 12.474], [5.946, 10.455, 13.623], [6.81, 8.898, 8.769], [1.857, 1.65, 12.876], [5.598, 1.404, 6.089], [8.331, 9.041, 9.397], [6.651, 0.181, 6.354], [6.735, 7.722, 7.659], [9.37, 0.597, 8.105], [6.346, 9.238, 12.548], [8.494, 4.187, 7.799], [1.124, 5.967, 8.577], [9.398, 8.479, 7.152], [2.342, 7.92, 7.43], [1.857, 1.486, 7.064], [9.545, 4.045, 10.44], [7.196, 0.998, 13.449], [3.641, 5.896, 12.493], [0.512, 1.542, 11.909], [7.057, 4.287, 8.499], [6.37, 4.536, 13.029], [2.818, 5.676, 6.36], [5.484, 4.293, 8.844], [1.645, 4.753, 13.634], [4.62, 2.615, 6.587], [8.17, 0.663, 5.917], [8.886, 5.684, 7.382], [5.703, 8.162, 11.496], [1.755, 7.657, 13.123], [6.454, 6.708, 11.578], [1.88, 10.378, 6.832], [4.127, 8.286, 11.858], [1.124, 0.618, 10.713], [1.335, 5.749, 10.158], [4.791, 5.529, 8.049], [2.74, 4.527, 12.437], [9.062, 10.171, 14.886], [1.972, 9.331, 8.065], [1.638, 6.504, 7.111], [10.343, 2.903, 11.285], [3.749, 3.266, 12.71], [6.579, 5.039, 11.531], [9.27, 1.555, 6.782], [6.573, 7.714, 6.04], [2.097, 7.086, 10.648], [0.367, 1.914, 6.505], [4.869, 4.063, 5.854], [9.812, 1.019, 12.847], [4.868, 2.918, 8.188], [9.285, 6.987, 6.5], [3.149, 9.836, 9.057], [8.059, 4.418, 11.051], [9.59, 3.572, 8.827], [6.321, 9.27, 5.567], [8.724, 1.005, 14.064], [9.541, 9.507, 8.408], [3.64, 1.228, 10.924], [3.066, 2.214, 6.267], [2.175, 4.512, 10.89], [0.346, 6.641, 6.109], [4.766, 6.761, 19.256], [8.573, 0.644, 19.305], [10.48, 0.89, 19.95], [3.21, 0.648, 22.001], [6.625, 0.434, 19.816], [8.46, 9.74, 21.522], [4.777, 9.926, 19.271], [6.708, 7.335, 23.536], [5.368, 8.358, 16.377], [3.019, 0.442, 19.793], [10.229, 5.628, 19.932], [8.415, 6.176, 16.28], [10.209, 5.896, 22.012], [3.206, 4.521, 23.486], [8.463, 3.231, 23.109], [3.702, 8.088, 15.247], [4.961, 8.482, 23.107], [0.709, 8.446, 15.559], [1.461, 7.012, 21.72], [4.958, 1.766, 21.716], [4.96, 7.014, 21.718], [3.208, 9.772, 23.469], [8.373, 2.751, 18.871], [8.502, 4.765, 19.22], [7.516, 4.568, 17.216], [1.267, 10.139, 17.384], [6.605, 6.861, 15.619], [9.792, 5.426, 17.632], [10.208, 7.334, 23.535], [3.21, 5.895, 22.013], [4.013, 9.677, 17.377], [1.309, 5.752, 18.532], [8.732, 2.336, 15.049], [4.155, 6.895, 17.416], [6.709, 5.898, 22.01], [9.851, 9.577, 16.691], [10.214, 2.081, 23.529], [3.754, 8.352, 19.787], [8.46, 8.485, 23.107], [5.98, 9.81, 15.078], [8.465, 4.49, 21.53], [1.464, 1.765, 21.71], [1.455, 9.737, 21.522], [5.798, 2.318, 16.609], [6.712, 9.777, 23.478], [1.438, 7.826, 18.59], [4.965, 9.738, 21.523], [10.214, 4.524, 23.487], [1.255, 9.76, 19.377], [3.21, 2.078, 23.536], [6.803, 5.842, 19.748], [8.508, 0.697, 17.313], [4.955, 4.488, 21.53], [4.959, 3.231, 23.111], [4.553, 0.798, 13.31], [6.71, 4.524, 23.481], [2.432, 8.362, 16.788], [7.683, 2.573, 16.853], [0.963, 6.645, 14.638], [2.049, 3.948, 17.835], [8.458, 7.014, 21.718], [10.212, 0.646, 22.003], [6.71, 2.084, 23.532], [1.46, 8.481, 23.107], [6.71, 0.649, 22.004], [3.212, 7.332, 23.538], [10.209, 9.775, 23.478], [8.461, 1.765, 21.716], [3.084, 5.764, 19.773], [8.699, 7.998, 16.862], [1.462, 3.23, 23.108], [1.46, 4.486, 21.527], [8.042, 7.982, 19.465], [9.67, 9.422, 18.819], [4.824, 5.993, 14.542], [9.528, 6.14, 14.593], [6.023, 8.417, 18.434], [1.855, 2.726, 19.616], [8.509, 4.257, 13.785], [5.606, 3.265, 14.644], [1.706, 6.293, 16.453], [1.917, 3.837, 15.655], [7.985, 8.212, 14.095], [3.989, 3.145, 17.366]]}, "structure_after_r2SCAN": {"cell_angstrom": [10.5, 10.5, 29.0], "elements": "O O Si O O O O O O Si Si O Si Si Si O O O Si O O O Si O O O Si Si O O Si O O O Si O Si O O Si O O O O O Si O Si O Si Si O O Si Si Si O O O O O Si O O O O Si Si O O O O Hf Hf O Hf O O Hf O Hf O O Hf Hf O Hf O Hf O O O O O O Hf O O O O O Hf O Hf O O Hf Hf O O Hf O O O O O O O O O Hf O O O O Hf O O Hf Hf Hf O O Hf O Hf Hf O O O O O Hf O Ag O Ag O O Ag Ag Ag O Ag Ag Ag", "tags": "100001000111110101000100000111101001000111011101100111001001000100101010111212121111222121222211111122111121212122212122121122121111222222221122111111111111", "positions_angstrom": [[5.469, 4.486, 10.446], [2.27, 1.735, 8.652], [4.449, 5.534, 6.454], [8.019, 7.15, 5.462], [8.524, 3.012, 6.686], [10.408, 5.422, 10.685], [5.318, 6.712, 5.713], [0.569, 9.319, 8.902], [6.514, 10.289, 7.952], [2.581, 0.689, 9.846], [2.955, 7.217, 12.064], [5.798, 8.635, 9.957], [3.529, 1.606, 12.453], [6.014, 10.379, 13.577], [6.81, 8.898, 8.769], [1.92, 1.602, 12.852], [5.598, 1.404, 6.089], [8.33, 9.045, 9.394], [6.651, 0.181, 6.354], [6.735, 7.722, 7.659], [9.37, 0.597, 8.105], [6.412, 9.212, 12.462], [8.494, 4.187, 7.799], [1.124, 5.967, 8.577], [9.398, 8.479, 7.152], [2.342, 7.92, 7.43], [1.857, 1.486, 7.064], [9.589, 4.034, 10.442], [7.264, 0.926, 13.415], [3.718, 5.815, 12.489], [0.569, 1.515, 11.883], [7.057, 4.287, 8.499], [6.437, 4.445, 12.99], [2.818, 5.676, 6.36], [5.484, 4.293, 8.844], [1.681, 4.604, 13.489], [4.62, 2.615, 6.587], [8.17, 0.663, 5.917], [8.886, 5.684, 7.382], [5.73, 8.111, 11.476], [1.773, 7.525, 13.072], [6.504, 6.671, 11.552], [1.88, 10.378, 6.832], [4.172, 8.234, 11.88], [1.168, 0.596, 10.687], [1.41, 5.708, 10.143], [4.791, 5.529, 8.049], [2.842, 4.454, 12.347], [9.143, 9.986, 14.736], [1.972, 9.331, 8.065], [1.638, 6.504, 7.111], [10.385, 2.879, 11.276], [3.84, 3.195, 12.637], [6.609, 5.004, 11.523], [9.27, 1.555, 6.782], [6.573, 7.714, 6.04], [2.206, 7.023, 10.623], [0.367, 1.914, 6.505], [4.869, 4.063, 5.854], [9.859, 0.926, 12.748], [4.868, 2.918, 8.188], [9.285, 6.987, 6.5], [3.149, 9.836, 9.057], [8.103, 4.419, 11.017], [9.59, 3.572, 8.827], [6.321, 9.27, 5.567], [8.807, 0.854, 13.986], [9.541, 9.507, 8.408], [3.695, 1.186, 10.897], [3.066, 2.214, 6.267], [2.276, 4.448, 10.792], [0.346, 6.641, 6.109], [4.974, 6.481, 19.101], [8.773, 0.422, 19.168], [10.702, 0.638, 19.784], [3.436, 0.362, 21.837], [6.834, 0.177, 19.655], [8.686, 9.454, 21.358], [4.991, 9.639, 19.134], [6.934, 7.049, 23.371], [5.529, 8.127, 16.214], [3.238, 0.18, 19.63], [10.477, 5.34, 19.762], [8.462, 6.005, 16.149], [10.435, 5.61, 21.848], [3.432, 4.236, 23.322], [8.689, 2.945, 22.944], [3.847, 7.881, 15.103], [5.187, 8.197, 22.942], [0.775, 8.214, 15.456], [1.687, 6.726, 21.556], [5.184, 1.48, 21.551], [5.186, 6.728, 21.553], [3.433, 9.486, 23.305], [8.588, 2.529, 18.729], [8.718, 4.543, 19.059], [7.674, 4.348, 17.116], [1.409, 9.949, 17.209], [6.653, 6.594, 15.428], [9.933, 5.321, 17.465], [10.434, 7.048, 23.371], [3.436, 5.609, 21.848], [4.147, 9.404, 17.262], [1.504, 5.56, 18.364], [8.9, 2.163, 14.986], [4.355, 6.598, 17.243], [6.935, 5.612, 21.845], [9.952, 9.376, 16.54], [10.439, 1.795, 23.364], [3.987, 8.057, 19.651], [8.686, 8.2, 22.943], [6.072, 9.686, 15.004], [8.691, 4.204, 21.365], [1.69, 1.48, 21.546], [1.681, 9.451, 21.358], [5.935, 2.141, 16.468], [6.938, 9.492, 23.314], [1.662, 7.619, 18.421], [5.191, 9.452, 21.359], [10.44, 4.238, 23.322], [1.465, 9.568, 19.204], [3.436, 1.792, 23.371], [7.021, 5.608, 19.597], [8.64, 0.485, 17.179], [5.181, 4.202, 21.365], [5.185, 2.945, 22.946], [4.612, 0.721, 13.285], [6.936, 4.238, 23.316], [2.558, 8.2, 16.595], [7.828, 2.364, 16.759], [0.998, 6.424, 14.52], [2.184, 3.729, 17.637], [8.684, 6.729, 21.554], [10.438, 0.36, 21.838], [6.936, 1.798, 23.367], [1.686, 8.195, 22.942], [6.936, 0.363, 21.839], [3.438, 7.046, 23.374], [10.435, 9.49, 23.313], [8.687, 1.48, 21.551], [3.281, 5.49, 19.579], [8.71, 7.86, 16.655], [1.688, 2.944, 22.944], [1.686, 4.2, 21.363], [8.273, 7.689, 19.283], [9.837, 9.188, 18.644], [4.344, 5.408, 15.234], [9.573, 5.931, 14.472], [6.205, 8.156, 18.25], [2.127, 2.56, 19.493], [8.581, 4.019, 13.659], [5.816, 3.171, 14.56], [1.898, 6.078, 16.26], [1.986, 3.564, 15.462], [8.0, 8.004, 13.939], [4.132, 3.03, 17.128]]}, "run_times": ["melt and quench of 2 cells with the learned potential PET-MAD, 64 runs (156 atoms): 2,082 to 5,046 s each on 4 vCPUs (AMD EPYC, Intel Xeon).", "r²SCAN relaxation, 124 runs (156 atoms): 103 to 966 s each on 16 vCPUs (AMD EPYC, Intel Xeon).", "HSE06 single point, 4 runs (156 atoms): 426 to 676 s each on 16 vCPUs (AMD EPYC, Intel Xeon)."]}